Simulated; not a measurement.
{"series": "A free film of a compound in the phase rutile (P4₂/mnm) with (110) faces, 6 layers of cations thick, in a 2×1 cell, at its crystal's own lattice, bare, doped with 1 × (2 La for the host's cation and 1 O vacancy) in the cell", "what_changes": "the compound", "about": "These values are gathered from the members' own records, and the series may have further members that aren't given here. A pair of members is compared in the methods that have both. The methods disagree on it if two put it in opposite orders, each by more than any stated margin, and it's otherwise too close to tell if one is within that margin. Signs are counted likewise. A percentage is null where the mean size is within the margin. Agreement between methods doesn't show that they're right.", "quantities": [{"quantity": "the segregation energy from the middle to the top layer, in eV for each atom of the first-named dopant", "methods_and_checks": ["Single points, in VASP unless another code is named, on r²SCAN+rVV10 structures that the learned potential PET-MAD searched, at 0 K with static nuclei. One-shot HSE06 is HSE06's energy and levels on r²SCAN+rVV10's orbitals, without self-consistency. Each member is in the lowest form that was found to keep its phase and its dopants' depth, and their sites in those needn't be alike. r²SCAN+rVV10's segregation energies, against 4 estimated from annealed surfaces (Y in ZrO2 and Al2O3, Ca in MgO and Mg in Al2O3): 143% off on average (our mark is 50%), and 3 are too large in size; 4 of 4 have the right sign. This missed our marks. Their trends across dopants, and the solution energies, are unchecked. A search with twice the effort, from another seed, found a lower form, by over 0.05 eV a cell, in 3 of 35 of the dopants' depths that keep their phase. The largest gain was 1.05 eV a cell, or 70% of their mean solution energy."], "members": [{"member": "TiO2", "note": "Its record lists doubts. With the dopants in the middle, the film is 1.3 Å thicker than undoped, so the values that count from there include that swelling, and needn't hold for dilute dopants.", "r²SCAN+rVV10": -0.47, "r²SCAN": -0.304, "PBEsol": -0.254, "LDA": -0.44, "one-shot HSE06": -0.215}, {"member": "GeO2", "note": "Its record lists doubts. With the dopants in the second layer, the film is 2.0 Å thicker than undoped, so the values that count from there include that swelling, and needn't hold for dilute dopants. With the dopants in the middle, the film is 2.1 Å thicker than undoped, so the values that count from there include that swelling, and needn't hold for dilute dopants.", "r²SCAN+rVV10": -1.116, "r²SCAN": -0.905, "PBEsol": -0.737, "LDA": -1.028, "one-shot HSE06": -0.798}], "agreement": {"margin": 0.03, "all methods": {"on_each_member's_sign": {"agree": 2, "disagree": 0}, "on_each_pair's_order": {"agree": 1, "disagree": 0}}, "r²SCAN against r²SCAN+rVV10": {"on_each_member's_sign": {"agree": 2, "disagree": 0}, "on_each_pair's_order": {"agree": 1, "disagree": 0}, "mean_difference": 0.189, "mean_absolute_difference_as_percent_of_the_mean_size": 23.8, "mean_absolute_difference_in_changes_between_members_as_percent_of_their_mean_size": 7.0}, "PBEsol against r²SCAN+rVV10": {"on_each_member's_sign": {"agree": 2, "disagree": 0}, "on_each_pair's_order": {"agree": 1, "disagree": 0}, "mean_difference": 0.298, "mean_absolute_difference_as_percent_of_the_mean_size": 37.5, "mean_absolute_difference_in_changes_between_members_as_percent_of_their_mean_size": 25.2}, "LDA against r²SCAN+rVV10": {"on_each_member's_sign": {"agree": 2, "disagree": 0}, "on_each_pair's_order": {"agree": 1, "disagree": 0}, "mean_difference": 0.059, "mean_absolute_difference_as_percent_of_the_mean_size": 7.4, "mean_absolute_difference_in_changes_between_members_as_percent_of_their_mean_size": 9.0}, "one-shot HSE06 against r²SCAN+rVV10": {"on_each_member's_sign": {"agree": 2, "disagree": 0}, "on_each_pair's_order": {"agree": 1, "disagree": 0}, "mean_difference": 0.287, "mean_absolute_difference_as_percent_of_the_mean_size": 36.1, "mean_absolute_difference_in_changes_between_members_as_percent_of_their_mean_size": 9.8}}}, {"quantity": "the segregation energy from the middle to the second layer, in eV for each atom of the first-named dopant", "methods_and_checks": ["Single points, in VASP unless another code is named, on r²SCAN+rVV10 structures that the learned potential PET-MAD searched, at 0 K with static nuclei. One-shot HSE06 is HSE06's energy and levels on r²SCAN+rVV10's orbitals, without self-consistency. Each member is in the lowest form that was found to keep its phase and its dopants' depth, and their sites in those needn't be alike. r²SCAN+rVV10's segregation energies, against 4 estimated from annealed surfaces (Y in ZrO2 and Al2O3, Ca in MgO and Mg in Al2O3): 143% off on average (our mark is 50%), and 3 are too large in size; 4 of 4 have the right sign. This missed our marks. Their trends across dopants, and the solution energies, are unchecked. A search with twice the effort, from another seed, found a lower form, by over 0.05 eV a cell, in 3 of 35 of the dopants' depths that keep their phase. The largest gain was 1.05 eV a cell, or 70% of their mean solution energy."], "members": [{"member": "TiO2", "note": "Its record lists doubts. With the dopants in the middle, the film is 1.3 Å thicker than undoped, so the values that count from there include that swelling, and needn't hold for dilute dopants.", "r²SCAN+rVV10": -0.159, "r²SCAN": -0.092, "PBEsol": -0.083, "LDA": -0.144, "one-shot HSE06": -0.047}, {"member": "GeO2", "note": "Its record lists doubts. With the dopants in the second layer, the film is 2.0 Å thicker than undoped, so the values that count from there include that swelling, and needn't hold for dilute dopants. With the dopants in the middle, the film is 2.1 Å thicker than undoped, so the values that count from there include that swelling, and needn't hold for dilute dopants.", "r²SCAN+rVV10": -0.058, "r²SCAN": -0.05, "PBEsol": 0.002, "LDA": 0.118, "one-shot HSE06": -0.168}], "agreement": {"margin": 0.03, "all methods": {"on_each_member's_sign": {"agree": 1, "disagree": 1}, "on_each_pair's_order": {"agree": 0, "disagree": 1}}, "r²SCAN against r²SCAN+rVV10": {"on_each_member's_sign": {"agree": 2, "disagree": 0}, "on_each_pair's_order": {"agree": 1, "disagree": 0}, "mean_difference": 0.0375, "mean_absolute_difference_as_percent_of_the_mean_size": 34.6, "mean_absolute_difference_in_changes_between_members_as_percent_of_their_mean_size": 58.4}, "PBEsol against r²SCAN+rVV10": {"on_each_member's_sign": {"agree": 1, "disagree": 0, "too_close_to_tell": 1}, "on_each_pair's_order": {"agree": 1, "disagree": 0}, "mean_difference": 0.068, "mean_absolute_difference_as_percent_of_the_mean_size": 62.7, "mean_absolute_difference_in_changes_between_members_as_percent_of_their_mean_size": 15.8}, "LDA against r²SCAN+rVV10": {"on_each_member's_sign": {"agree": 1, "disagree": 1}, "on_each_pair's_order": {"agree": 1, "disagree": 0}, "mean_difference": 0.0955, "mean_absolute_difference_as_percent_of_the_mean_size": 88.0, "mean_absolute_difference_in_changes_between_members_as_percent_of_their_mean_size": 159.4}, "one-shot HSE06 against r²SCAN+rVV10": {"on_each_member's_sign": {"agree": 2, "disagree": 0}, "on_each_pair's_order": {"agree": 0, "disagree": 1}, "mean_difference": 0.001, "mean_absolute_difference_as_percent_of_the_mean_size": 102.3, "mean_absolute_difference_in_changes_between_members_as_percent_of_their_mean_size": 219.8}}}, {"quantity": "the segregation energy from the second to the top layer, in eV for each atom of the first-named dopant", "methods_and_checks": ["Single points, in VASP unless another code is named, on r²SCAN+rVV10 structures that the learned potential PET-MAD searched, at 0 K with static nuclei. One-shot HSE06 is HSE06's energy and levels on r²SCAN+rVV10's orbitals, without self-consistency. Each member is in the lowest form that was found to keep its phase and its dopants' depth, and their sites in those needn't be alike. r²SCAN+rVV10's segregation energies, against 4 estimated from annealed surfaces (Y in ZrO2 and Al2O3, Ca in MgO and Mg in Al2O3): 143% off on average (our mark is 50%), and 3 are too large in size; 4 of 4 have the right sign. This missed our marks. Their trends across dopants, and the solution energies, are unchecked. A search with twice the effort, from another seed, found a lower form, by over 0.05 eV a cell, in 3 of 35 of the dopants' depths that keep their phase. The largest gain was 1.05 eV a cell, or 70% of their mean solution energy."], "members": [{"member": "TiO2", "note": "Its record lists doubts. With the dopants in the middle, the film is 1.3 Å thicker than undoped, so the values that count from there include that swelling, and needn't hold for dilute dopants.", "r²SCAN+rVV10": -0.311, "r²SCAN": -0.212, "PBEsol": -0.171, "LDA": -0.296, "one-shot HSE06": -0.168}, {"member": "GeO2", "note": "Its record lists doubts. With the dopants in the second layer, the film is 2.0 Å thicker than undoped, so the values that count from there include that swelling, and needn't hold for dilute dopants. With the dopants in the middle, the film is 2.1 Å thicker than undoped, so the values that count from there include that swelling, and needn't hold for dilute dopants.", "r²SCAN+rVV10": -1.058, "r²SCAN": -0.856, "PBEsol": -0.739, "LDA": -1.147, "one-shot HSE06": -0.63}], "agreement": {"margin": 0.03, "all methods": {"on_each_member's_sign": {"agree": 2, "disagree": 0}, "on_each_pair's_order": {"agree": 1, "disagree": 0}}, "r²SCAN against r²SCAN+rVV10": {"on_each_member's_sign": {"agree": 2, "disagree": 0}, "on_each_pair's_order": {"agree": 1, "disagree": 0}, "mean_difference": 0.151, "mean_absolute_difference_as_percent_of_the_mean_size": 22.0, "mean_absolute_difference_in_changes_between_members_as_percent_of_their_mean_size": 13.8}, "PBEsol against r²SCAN+rVV10": {"on_each_member's_sign": {"agree": 2, "disagree": 0}, "on_each_pair's_order": {"agree": 1, "disagree": 0}, "mean_difference": 0.23, "mean_absolute_difference_as_percent_of_the_mean_size": 33.5, "mean_absolute_difference_in_changes_between_members_as_percent_of_their_mean_size": 24.0}, "LDA against r²SCAN+rVV10": {"on_each_member's_sign": {"agree": 2, "disagree": 0}, "on_each_pair's_order": {"agree": 1, "disagree": 0}, "mean_difference": -0.037, "mean_absolute_difference_as_percent_of_the_mean_size": 7.6, "mean_absolute_difference_in_changes_between_members_as_percent_of_their_mean_size": 13.9}, "one-shot HSE06 against r²SCAN+rVV10": {"on_each_member's_sign": {"agree": 2, "disagree": 0}, "on_each_pair's_order": {"agree": 1, "disagree": 0}, "mean_difference": 0.286, "mean_absolute_difference_as_percent_of_the_mean_size": 41.7, "mean_absolute_difference_in_changes_between_members_as_percent_of_their_mean_size": 38.2}}}, {"quantity": "the solution energy in the middle, against the dopants' and the host's own compounds, in eV for each atom of the first-named dopant", "methods_and_checks": ["Single points, in VASP unless another code is named, on r²SCAN+rVV10 structures that the learned potential PET-MAD searched, at 0 K with static nuclei. One-shot HSE06 is HSE06's energy and levels on r²SCAN+rVV10's orbitals, without self-consistency. Each member is in the lowest form that was found to keep its phase and its dopants' depth, and their sites in those needn't be alike. r²SCAN+rVV10's segregation energies, against 4 estimated from annealed surfaces (Y in ZrO2 and Al2O3, Ca in MgO and Mg in Al2O3): 143% off on average (our mark is 50%), and 3 are too large in size; 4 of 4 have the right sign. This missed our marks. Their trends across dopants, and the solution energies, are unchecked. A search with twice the effort, from another seed, found a lower form, by over 0.05 eV a cell, in 3 of 35 of the dopants' depths that keep their phase. The largest gain was 1.05 eV a cell, or 70% of their mean solution energy."], "members": [{"member": "TiO2", "note": "Its record lists doubts. With the dopants in the middle, the film is 1.3 Å thicker than undoped, so the values that count from there include that swelling, and needn't hold for dilute dopants.", "r²SCAN+rVV10": 0.715, "r²SCAN": 0.543, "PBEsol": 0.443, "LDA": 0.628, "one-shot HSE06": 0.373}, {"member": "GeO2", "note": "Its record lists doubts. With the dopants in the second layer, the film is 2.0 Å thicker than undoped, so the values that count from there include that swelling, and needn't hold for dilute dopants. With the dopants in the middle, the film is 2.1 Å thicker than undoped, so the values that count from there include that swelling, and needn't hold for dilute dopants.", "r²SCAN+rVV10": 0.831, "r²SCAN": 0.545, "PBEsol": 0.514, "LDA": 0.955, "one-shot HSE06": 0.286}], "agreement": {"margin": 0.03, "all methods": {"on_each_member's_sign": {"agree": 2, "disagree": 0}, "on_each_pair's_order": {"agree": 0, "disagree": 1}}, "r²SCAN against r²SCAN+rVV10": {"on_each_member's_sign": {"agree": 2, "disagree": 0}, "on_each_pair's_order": {"agree": 0, "disagree": 0, "too_close_to_tell": 1}, "mean_difference": -0.229, "mean_absolute_difference_as_percent_of_the_mean_size": 29.6, "mean_absolute_difference_in_changes_between_members_as_percent_of_their_mean_size": 98.3}, "PBEsol against r²SCAN+rVV10": {"on_each_member's_sign": {"agree": 2, "disagree": 0}, "on_each_pair's_order": {"agree": 1, "disagree": 0}, "mean_difference": -0.294, "mean_absolute_difference_as_percent_of_the_mean_size": 38.1, "mean_absolute_difference_in_changes_between_members_as_percent_of_their_mean_size": 38.8}, "LDA against r²SCAN+rVV10": {"on_each_member's_sign": {"agree": 2, "disagree": 0}, "on_each_pair's_order": {"agree": 1, "disagree": 0}, "mean_difference": 0.0185, "mean_absolute_difference_as_percent_of_the_mean_size": 13.6, "mean_absolute_difference_in_changes_between_members_as_percent_of_their_mean_size": 181.9}, "one-shot HSE06 against r²SCAN+rVV10": {"on_each_member's_sign": {"agree": 2, "disagree": 0}, "on_each_pair's_order": {"agree": 0, "disagree": 1}, "mean_difference": -0.443, "mean_absolute_difference_as_percent_of_the_mean_size": 57.4, "mean_absolute_difference_in_changes_between_members_as_percent_of_their_mean_size": 175.0}}}, {"quantity": "the solution energy in the top layer, against the dopants' and the host's own compounds, in eV for each atom of the first-named dopant", "methods_and_checks": ["Single points, in VASP unless another code is named, on r²SCAN+rVV10 structures that the learned potential PET-MAD searched, at 0 K with static nuclei. One-shot HSE06 is HSE06's energy and levels on r²SCAN+rVV10's orbitals, without self-consistency. Each member is in the lowest form that was found to keep its phase and its dopants' depth, and their sites in those needn't be alike. r²SCAN+rVV10's segregation energies, against 4 estimated from annealed surfaces (Y in ZrO2 and Al2O3, Ca in MgO and Mg in Al2O3): 143% off on average (our mark is 50%), and 3 are too large in size; 4 of 4 have the right sign. This missed our marks. Their trends across dopants, and the solution energies, are unchecked. A search with twice the effort, from another seed, found a lower form, by over 0.05 eV a cell, in 3 of 35 of the dopants' depths that keep their phase. The largest gain was 1.05 eV a cell, or 70% of their mean solution energy."], "members": [{"member": "TiO2", "note": "Its record lists doubts. With the dopants in the middle, the film is 1.3 Å thicker than undoped, so the values that count from there include that swelling, and needn't hold for dilute dopants.", "r²SCAN+rVV10": 0.245, "r²SCAN": 0.239, "PBEsol": 0.189, "LDA": 0.189, "one-shot HSE06": 0.157}, {"member": "GeO2", "note": "Its record lists doubts. With the dopants in the second layer, the film is 2.0 Å thicker than undoped, so the values that count from there include that swelling, and needn't hold for dilute dopants. With the dopants in the middle, the film is 2.1 Å thicker than undoped, so the values that count from there include that swelling, and needn't hold for dilute dopants.", "r²SCAN+rVV10": -0.284, "r²SCAN": -0.36, "PBEsol": -0.223, "LDA": -0.073, "one-shot HSE06": -0.512}], "agreement": {"margin": 0.03, "all methods": {"on_each_member's_sign": {"agree": 2, "disagree": 0}, "on_each_pair's_order": {"agree": 1, "disagree": 0}}, "r²SCAN against r²SCAN+rVV10": {"on_each_member's_sign": {"agree": 2, "disagree": 0}, "on_each_pair's_order": {"agree": 1, "disagree": 0}, "mean_difference": -0.041, "mean_absolute_difference_as_percent_of_the_mean_size": 15.5, "mean_absolute_difference_in_changes_between_members_as_percent_of_their_mean_size": 13.2}, "PBEsol against r²SCAN+rVV10": {"on_each_member's_sign": {"agree": 2, "disagree": 0}, "on_each_pair's_order": {"agree": 1, "disagree": 0}, "mean_difference": 0.0025, "mean_absolute_difference_as_percent_of_the_mean_size": 22.1, "mean_absolute_difference_in_changes_between_members_as_percent_of_their_mean_size": 22.1}, "LDA against r²SCAN+rVV10": {"on_each_member's_sign": {"agree": 2, "disagree": 0}, "on_each_pair's_order": {"agree": 1, "disagree": 0}, "mean_difference": 0.0775, "mean_absolute_difference_as_percent_of_the_mean_size": 50.5, "mean_absolute_difference_in_changes_between_members_as_percent_of_their_mean_size": 50.5}, "one-shot HSE06 against r²SCAN+rVV10": {"on_each_member's_sign": {"agree": 2, "disagree": 0}, "on_each_pair's_order": {"agree": 1, "disagree": 0}, "mean_difference": -0.158, "mean_absolute_difference_as_percent_of_the_mean_size": 59.7, "mean_absolute_difference_in_changes_between_members_as_percent_of_their_mean_size": 26.5}}}, {"quantity": "the change in the top's vacuum level over the bottom's, with the dopants in the top layer, in eV", "methods_and_checks": ["Single points, in VASP unless another code is named, on r²SCAN+rVV10 structures that the learned potential PET-MAD searched, at 0 K with static nuclei. One-shot HSE06 is HSE06's energy and levels on r²SCAN+rVV10's orbitals, without self-consistency. Each member is in the lowest form that was found to keep its phase and its dopants' depth, and their sites in those needn't be alike. It hasn't been checked against measurements. A search with twice the effort, from another seed, found a lower form, by over 0.05 eV a cell, in 3 of 35 of the dopants' depths that keep their phase. The largest gain was 1.05 eV a cell, or 70% of their mean solution energy. A doped film often has several nearly tied forms, and which is lowest can change the vacuum's step by 1 eV, or as much as its whole size."], "members": [{"member": "TiO2", "note": "Its record lists doubts. With the dopants in the middle, the film is 1.3 Å thicker than undoped, so the values that count from there include that swelling, and needn't hold for dilute dopants.", "r²SCAN+rVV10": -0.23, "r²SCAN": -0.23, "PBEsol": -0.24, "LDA": -0.25}, {"member": "GeO2", "note": "Its record lists doubts. With the dopants in the second layer, the film is 2.0 Å thicker than undoped, so the values that count from there include that swelling, and needn't hold for dilute dopants. With the dopants in the middle, the film is 2.1 Å thicker than undoped, so the values that count from there include that swelling, and needn't hold for dilute dopants.", "r²SCAN+rVV10": -3.55, "r²SCAN": -3.56, "PBEsol": -3.34, "LDA": -3.34}], "agreement": {"margin": 0.05, "all methods": {"on_each_member's_sign": {"agree": 2, "disagree": 0}, "on_each_pair's_order": {"agree": 1, "disagree": 0}}, "r²SCAN against r²SCAN+rVV10": {"on_each_member's_sign": {"agree": 2, "disagree": 0}, "on_each_pair's_order": {"agree": 1, "disagree": 0}, "mean_difference": -0.005, "mean_absolute_difference_as_percent_of_the_mean_size": 0.3, "mean_absolute_difference_in_changes_between_members_as_percent_of_their_mean_size": 0.3}, "PBEsol against r²SCAN+rVV10": {"on_each_member's_sign": {"agree": 2, "disagree": 0}, "on_each_pair's_order": {"agree": 1, "disagree": 0}, "mean_difference": 0.1, "mean_absolute_difference_as_percent_of_the_mean_size": 5.8, "mean_absolute_difference_in_changes_between_members_as_percent_of_their_mean_size": 6.6}, "LDA against r²SCAN+rVV10": {"on_each_member's_sign": {"agree": 2, "disagree": 0}, "on_each_pair's_order": {"agree": 1, "disagree": 0}, "mean_difference": 0.095, "mean_absolute_difference_as_percent_of_the_mean_size": 6.1, "mean_absolute_difference_in_changes_between_members_as_percent_of_their_mean_size": 6.9}}}]}